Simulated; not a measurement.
{"material": "Dy on InAlP₂(001)", "family": "semiconductors under one contact", "design": {"semiconductor": "InAlP2", "face": "(001)", "contact": "Dy"}, "name": "Dy on InAlP₂(001)", "semiconductor": "InAlP2", "semiconductor_face": "(001)", "contact": "Dy", "contact_structure": "hcp", "contact_space_group": "P6_3/mmc", "spin": "none, so any magnetic order is left out", "terminating_element": null, "segregated_element": null, "method": "Periodic cells of alternating semiconductor and contact, each with two interfaces and its own orientation of the contact, which takes the strain. The learned potential PET-MAD chose each cell's endings and arrangement. Our DFT code then relaxed all but the semiconductor's middle in r²SCAN (PAW, 480 eV). A barrier joins r²SCAN's Fermi level to the bulk's HSE06 band edges through the electrostatic potential in that middle, with spin–orbit coupling in the valence edge. It and the interface energy are means of the cell's two interfaces. The interface energy is against the bulk semiconductor and the strained contact, whose strain energy is the learned potential's, at the chemical potentials given, which are in the middle of any range that is left free, and against the pure element for any added atoms. That with no reservoir has each cell at the potentials that favour it least, of those that the two crystals allow with the difference between the two mixed elements held as given. A relaxation has settled once its forces are under 0.12 eV/Å and the next step promises under 0.03 eV, or once they are under 0.35 eV/Å and two steps have gained under 0.03 eV.", "check_against_measurements": {"summary": "The calculated electron barriers were compared with 84 published values, for cleanly laid metals and a few silicides on 16 semiconductors, and their difference between two semiconductors under one contact was 0.42 eV off (root mean square), or 0.38 eV without two partly finished cases. Diamond, SiC, GaN and ZnO were then set aside, as their barriers had been 0.6 to 1.2 eV off in separate checks of changing the contact, and on the other eleven it was 0.30 eV off, against 0.58 eV for predicting none, with barriers that were 0.16 eV too low on average, and nearly 0.4 eV on ZnS, ZnTe and CdTe. The difference between two contacts on one III–V crystal was worse than predicting none, and so was that between two nitrides or other such compounds on Si or Ge. On Ge, counting a later comparison, six of the seven contacts that were calculated under 0.35 eV measure 0.49 to 0.60. The ordered alloys, InAs, GaSb, AlSb, AlP, BP, BAs, BeTe, CdSe, the polar faces of CdS, compound contacts on any of these but Si and Ge, hole barriers, interface energies and the effect of changing the face are unchecked.", "properties": {"electron barrier": {"bar": "missed, with an error in a change of 0.42 eV, against a bar of 0.40 and 1.50 for predicting no change, once two partly finished cases are counted", "least_change_taken_as_resolved": "0.45 eV"}}, "failed": {"a barrier's change between two contacts on one III–V crystal": "an error in a change of 0.22 eV, against a bar of 0.40 and 0.17 for predicting no change", "a barrier's change between two nitrides or other such compounds on Si or Ge": "an error in a change of 0.36 eV, against a bar of 0.40 and 0.26 for predicting no change"}}, "known_limit": "Where our DFT code holds a lanthanide's 4f shell in the core, it uses pslibrary's PAW files with an added f projector. That projector was set by agreement with VASP, so a repeat in VASP isn't wholly independent.", "notes": ["the 4f electrons of Dy are held in the core, as for a trivalent atom", "every interface is clean and at 0 K; the search lets the outer 3 to 4 Å of each crystal mix, which for a reactive metal can take up most or all of the contact, as that may be only 11 Å thick", "the search is short and can miss the lowest arrangement, and the barriers have no image lowering or band bending", "the k-mesh is shifted to leave out the zone's centre, so states at a band's very edge aren't sampled; a negative barrier means that the Fermi level lies in the band, and its size is rough", "VASP supplied the band edges' small steps from the k-mesh to the true extrema, and the spin–orbit shift", "the learned potential was given Y in place of Dy", "the two mixed elements' chemical potentials differ as the energies of formation of InP and AlP do, or as nearly as the contact allows", "InAlP₂ is an ordered crystal, which stands for the alloy with equal parts"], "caution": "Some of these results are doubtful; see the notes after them.", "electron_barrier_eV": 0.56, "hole_barrier_eV": 1.67, "hse06_band_gap_eV": 2.23, "interface_energy_J_per_m2": -2.91, "interface_energy_with_no_reservoir_J_per_m2": -2.65, "values_are": "means over the cells", "cells_without_a_result": 0, "barrier_standard_error_eV": 0.08, "barrier_standard_error_is": "from the 0.14 eV by which such a contact's cells usually scatter", "chemical_potentials_against_the_elements_eV": {"In": -0.36, "Al": -1.1, "P": -0.36, "Dy": 0.0}, "cells": [{"contact_face": "(10-10)", "contact_strains_percent": [-1.2, -3.8], "area_angstrom2": 96.6, "formula": "Al24Dy43In23P56", "electron_barrier_eV": 0.42, "hole_barrier_eV": 1.81, "interface_energy_J_per_m2": -3.1, "k_mesh": [4, 4, 1], "largest_force_eV_per_angstrom": 0.084, "relaxation_settled": true, "thickest_mixed_layer_angstrom": 5.9, "contact_atoms": 43, "contact_atoms_over_3.6_angstrom_from_the_semiconductors": 5, "structure_from_the_learned_potential": {"lattice_angstrom": [[4.012, 8.024, 0.0], [-8.024, 8.024, 0.0], [-1.705, 0.314, 37.344]], "species": ["P", "Dy", "Dy", "P", "Dy", "Dy", "P", "Dy", "Dy", "P", "In", "In", "Dy", "Dy", "P", "P", "Dy", "Dy", "Dy", "In", "In", "Dy", "Dy", "Dy", "Dy", "P", "P", "P", "In", "P", "P", "P", "Al", "Al", "Al", "Al", "Al", "Al", "P", "P", "P", "P", "P", "P", "In", "In", "In", "In", "In", "In", "P", "P", "P", "P", "P", "P", "Al", "Al", "Al", "Al", "Al", "Al", "P", "P", "P", "P", "P", "P", "In", "In", "In", "In", "In", "In", "P", "P", "P", "P", "P", "P", "Al", "Al", "Al", "Al", "Al", "Al", "P", "P", "P", "P", "P", "P", "In", "In", "In", "In", "In", "In", "P", "P", "P", "P", "P", "P", "Al", "Al", "Al", "Al", "Dy", "Al", "Dy", "P", "Dy", "P", "P", "P", "P", "Dy", "Dy", "Dy", "Dy", "Al", "Dy", "P", "P", "P", "Dy", "Dy", "Dy", "Dy", "Dy", "Dy", "Dy", "Dy", "Dy", "Dy", "Dy", "Dy", "Dy", "Dy", "Dy", "Dy", "Dy", "Dy", "Dy", "Dy"], "cartesian_positions_angstrom": [[0.089, 6.013, -14.649], [-2.385, 11.874, -14.704], [-1.806, 7.932, -14.946], [-4.094, 14.245, -14.903], [1.855, 8.324, -14.33], [1.966, 3.987, -14.505], [-0.232, 10.138, -14.38], [-2.663, 4.411, -13.857], [-5.38, 7.349, -13.845], [-0.438, 2.491, -14.502], [-1.477, 12.714, -12.023], [-2.633, 7.597, -12.024], [0.086, 6.02, -11.659], [-4.23, 14.027, -11.765], [1.971, 8.072, -11.644], [-6.086, 11.982, -11.687], [-0.12, 9.904, -11.584], [-3.952, 10.287, -11.482], [0.156, 1.805, -11.765], [-5.5, 7.494, -10.712], [-2.879, 4.964, -10.753], [-1.911, 8.118, -8.955], [1.939, 8.049, -8.936], [-1.902, 12.192, -9.109], [1.797, 3.868, -8.937], [0.454, 1.348, -8.952], [-4.116, 13.851, -8.496], [-3.942, 10.149, -8.478], [-1.371, 3.278, -8.961], [0.092, 10.198, -8.599], [0.005, 6.152, -8.662], [-3.994, 6.126, -8.394], [-3.746, 15.823, -7.159], [-4.15, 8.116, -7.037], [-3.845, 4.105, -7.034], [-3.977, 12.019, -6.887], [0.043, 7.251, -6.474], [-0.113, 4.75, -6.649], [-1.916, 12.05, -5.737], [-6.004, 8.022, -5.66], [1.995, 3.973, -5.739], [2.2, 8.05, -5.807], [-2.055, 4.0, -5.598], [-2.084, 8.067, -5.761], [-2.006, 10.03, -4.14], [-6.018, 6.018, -4.14], [-6.018, 10.03, -4.14], [2.006, 6.018, -4.14], [2.006, 10.03, -4.14], [-2.006, 6.018, -4.14], [0.0, 10.03, -2.588], [-4.012, 6.018, -2.588], [-4.012, 10.03, -2.588], [-4.012, 14.041, -2.588], [0.0, 2.006, -2.588], [0.0, 6.018, -2.588], [0.0, 12.035, -1.294], [-4.012, 8.024, -1.294], [-4.012, 12.035, -1.294], [0.0, 0.0, -1.294], [0.0, 4.012, -1.294], [0.0, 8.024, -1.294], [-2.006, 12.035, 0.0], [-6.018, 8.024, 0.0], [2.006, 4.012, 0.0], [2.006, 8.024, 0.0], [-2.006, 4.012, 0.0], [-2.006, 8.024, 0.0], [-2.006, 10.03, 1.552], [-6.018, 6.018, 1.552], [-6.018, 10.03, 1.552], [2.006, 6.018, 1.552], [2.006, 10.03, 1.552], [-2.006, 6.018, 1.552], [0.0, 10.03, 3.104], [-4.012, 6.018, 3.104], [-4.012, 10.03, 3.104], [-4.012, 14.041, 3.104], [0.0, 2.006, 3.104], [0.0, 6.018, 3.104], [0.0, 12.035, 4.398], [-4.012, 8.024, 4.398], [-4.012, 12.035, 4.398], [0.0, 0.0, 4.398], [0.0, 4.012, 4.398], [0.0, 8.024, 4.398], [-2.005, 12.063, 5.723], [-6.001, 8.094, 5.729], [2.026, 4.008, 5.732], [1.994, 7.929, 5.697], [-2.019, 3.99, 5.656], [-2.013, 8.002, 5.689], [1.936, 9.976, 7.13], [-2.193, 10.028, 7.199], [-5.936, 6.081, 7.234], [-1.93, 5.955, 7.198], [-5.893, 10.081, 7.361], [1.922, 5.974, 7.339], [-0.064, 2.1, 8.645], [-0.093, 9.878, 8.712], [-3.895, 6.092, 8.844], [-3.962, 14.042, 8.874], [-0.1, 5.969, 9.014], [-3.94, 9.992, 9.12], [-0.292, 11.969, 9.832], [-0.166, 0.215, 10.031], [-3.06, 12.018, 10.088], [-0.502, 3.856, 10.172], [-2.012, 8.043, 10.164], [1.242, 9.038, 10.568], [-5.729, 6.771, 10.911], [-2.582, 3.31, 11.474], [2.098, 5.966, 11.209], [0.814, 3.737, 12.163], [-3.541, 12.994, 12.198], [0.046, 7.614, 12.069], [-3.62, 7.696, 12.448], [-4.671, 10.446, 12.854], [-1.101, 11.966, 12.97], [-0.378, 1.317, 12.835], [-1.612, 5.429, 13.034], [1.385, 7.344, 14.075], [-1.539, 8.798, 13.904], [-6.562, 9.373, 14.99], [-3.508, 4.789, 14.964], [-2.809, 11.031, 15.027], [-4.581, 7.359, 15.045], [-3.978, 13.754, 14.78], [0.874, 4.109, 14.957], [1.733, 10.399, 15.521], [-1.344, 12.579, 17.041], [0.645, 0.194, 17.545], [-1.856, 5.692, 16.895], [-4.776, 10.691, 16.923], [1.357, 6.97, 17.011], [-1.529, 9.166, 17.044], [-1.962, 14.242, 20.471], [0.069, 3.636, 18.528], [-3.785, 7.716, 18.752], [2.902, 5.4, 19.642], [0.996, 10.033, 18.644], [-2.672, 4.627, 20.635], [-5.789, 9.874, 20.36], [-0.307, 7.015, 20.08], [-2.129, 10.681, 20.174], [2.974, 8.952, 21.002]]}, "structure_relaxed_in_r2scan": {"lattice_angstrom": [[4.012, 8.024, 0.0], [-8.024, 8.024, 0.0], [-1.803, 0.285, 36.986]], "species": ["P", "Dy", "Dy", "P", "Dy", "Dy", "P", "Dy", "Dy", "P", "In", "In", "Dy", "Dy", "P", "P", "Dy", "Dy", "Dy", "In", "In", "Dy", "Dy", "Dy", "Dy", "P", "P", "P", "In", "P", "P", "P", "Al", "Al", "Al", "Al", "Al", "Al", "P", "P", "P", "P", "P", "P", "In", "In", "In", "In", "In", "In", "P", "P", "P", "P", "P", "P", "Al", "Al", "Al", "Al", "Al", "Al", "P", "P", "P", "P", "P", "P", "In", "In", "In", "In", "In", "In", "P", "P", "P", "P", "P", "P", "Al", "Al", "Al", "Al", "Al", "Al", "P", "P", "P", "P", "P", "P", "In", "In", "In", "In", "In", "In", "P", "P", "P", "P", "P", "P", "Al", "Al", "Al", "Al", "Dy", "Al", "Dy", "P", "Dy", "P", "P", "P", "P", "Dy", "Dy", "Dy", "Dy", "Al", "Dy", "P", "P", "P", "Dy", "Dy", "Dy", "Dy", "Dy", "Dy", "Dy", "Dy", "Dy", "Dy", "Dy", "Dy", "Dy", "Dy", "Dy", "Dy", "Dy", "Dy", "Dy", "Dy"], "cartesian_positions_angstrom": [[0.068, 6.014, -14.525], [-2.489, 11.856, -14.623], [-1.746, 7.989, -14.817], [-4.131, 14.264, -14.792], [1.81, 8.339, -14.231], [1.938, 4.008, -14.395], [-0.255, 10.216, -14.18], [-2.548, 4.369, -13.807], [-5.288, 7.246, -13.912], [-0.479, 2.503, -14.391], [-1.39, 12.71, -12.015], [-2.622, 7.613, -11.949], [0.107, 6.071, -11.589], [-4.188, 13.998, -11.762], [2.013, 8.049, -11.595], [-6.103, 11.988, -11.643], [-0.085, 9.864, -11.449], [-3.954, 10.314, -11.454], [0.156, 1.794, -11.705], [-5.487, 7.527, -10.732], [-2.802, 4.991, -10.643], [-1.881, 8.132, -8.92], [1.954, 8.02, -8.915], [-1.949, 12.194, -9.103], [1.798, 3.904, -8.928], [0.46, 1.377, -8.908], [-4.118, 13.864, -8.501], [-3.947, 10.169, -8.494], [-1.378, 3.221, -8.875], [0.08, 10.191, -8.573], [0.013, 6.168, -8.651], [-4.024, 6.122, -8.388], [-3.746, 15.834, -7.14], [-4.158, 8.144, -7.061], [-3.884, 4.096, -7.025], [-3.999, 12.03, -6.885], [0.043, 7.234, -6.462], [-0.137, 4.704, -6.67], [-1.941, 12.051, -5.732], [-5.995, 8.024, -5.655], [1.983, 3.983, -5.722], [2.197, 8.039, -5.788], [-2.085, 4.004, -5.59], [-2.09, 8.057, -5.762], [-2.006, 10.03, -4.14], [-6.018, 6.018, -4.14], [-6.018, 10.03, -4.14], [2.006, 6.018, -4.14], [2.006, 10.03, -4.14], [-2.006, 6.018, -4.14], [0.0, 10.03, -2.588], [-4.012, 6.018, -2.588], [-4.012, 10.03, -2.588], [-4.012, 14.041, -2.588], [0.0, 2.006, -2.588], [0.0, 6.018, -2.588], [0.0, 12.035, -1.294], [-4.012, 8.024, -1.294], [-4.012, 12.035, -1.294], [0.0, 0.0, -1.294], [0.0, 4.012, -1.294], [0.0, 8.024, -1.294], [-2.006, 12.035, 0.0], [-6.018, 8.024, 0.0], [2.006, 4.012, 0.0], [2.006, 8.024, 0.0], [-2.006, 4.012, 0.0], [-2.006, 8.024, 0.0], [-2.006, 10.03, 1.552], [-6.018, 6.018, 1.552], [-6.018, 10.03, 1.552], [2.006, 6.018, 1.552], [2.006, 10.03, 1.552], [-2.006, 6.018, 1.552], [0.0, 10.03, 3.104], [-4.012, 6.018, 3.104], [-4.012, 10.03, 3.104], [-4.012, 14.041, 3.104], [0.0, 2.006, 3.104], [0.0, 6.018, 3.104], [0.0, 12.035, 4.398], [-4.012, 8.024, 4.398], [-4.012, 12.035, 4.398], [0.0, 0.0, 4.398], [0.0, 4.012, 4.398], [0.0, 8.024, 4.398], [-2.01, 12.072, 5.729], [-6.006, 8.093, 5.728], [2.019, 4.017, 5.715], [1.993, 7.941, 5.699], [-2.02, 4.0, 5.645], [-2.013, 8.005, 5.696], [1.937, 9.996, 7.141], [-2.178, 10.035, 7.226], [-5.988, 6.098, 7.278], [-1.943, 5.954, 7.218], [-5.879, 10.097, 7.36], [1.922, 5.971, 7.359], [-0.056, 2.088, 8.639], [-0.076, 9.907, 8.728], [-3.915, 6.078, 8.848], [-4.004, 14.023, 8.926], [-0.116, 5.937, 9.013], [-3.95, 10.038, 9.106], [-0.289, 11.965, 9.885], [-0.197, 0.2, 9.997], [-3.009, 11.909, 10.296], [-0.462, 3.821, 10.18], [-2.098, 8.078, 10.158], [1.245, 9.048, 10.596], [-5.751, 6.756, 10.888], [-2.563, 3.302, 11.479], [2.058, 5.945, 11.204], [0.85, 3.662, 12.158], [-3.583, 13.124, 12.271], [-0.017, 7.599, 11.991], [-3.655, 7.678, 12.424], [-4.646, 10.464, 12.864], [-1.15, 12.05, 12.938], [-0.254, 1.201, 12.89], [-1.539, 5.422, 13.008], [1.301, 7.349, 13.991], [-1.58, 8.804, 13.834], [-6.388, 9.37, 14.885], [-3.454, 4.838, 14.875], [-2.789, 11.049, 14.919], [-4.554, 7.318, 15.044], [-4.035, 13.623, 14.926], [0.846, 4.011, 15.038], [1.611, 10.376, 15.316], [-1.279, 12.416, 16.856], [0.457, 0.416, 17.323], [-1.83, 5.616, 16.878], [-4.661, 10.576, 16.864], [1.313, 7.002, 16.89], [-1.331, 9.122, 16.868], [-1.805, 14.353, 19.921], [0.192, 3.699, 18.554], [-3.301, 7.937, 18.782], [3.076, 5.535, 19.38], [1.17, 9.974, 18.462], [-2.657, 4.602, 20.379], [-5.869, 9.725, 20.178], [-0.116, 6.952, 19.962], [-2.011, 10.847, 20.061], [2.917, 8.95, 20.875]]}}, {"contact_face": "(10-10)", "contact_strains_percent": [4.2, 1.5], "area_angstrom2": 64.4, "formula": "Al15Dy26In17P38", "electron_barrier_eV": 0.64, "hole_barrier_eV": 1.59, "interface_energy_J_per_m2": -2.77, "rough_electron_barriers_at_the_semiconductors_upper_and_lower_faces_from_the_field_in_its_middle_eV": [0.48, 0.8], "k_mesh": [6, 2, 1], "largest_force_eV_per_angstrom": 0.079, "relaxation_settled": true, "thickest_mixed_layer_angstrom": 6.2, "contact_atoms": 26, "contact_atoms_over_3.6_angstrom_from_the_semiconductors": 3, "structure_from_the_learned_potential": {"lattice_angstrom": [[4.012, 4.012, 0.0], [-8.024, 8.024, 0.0], [-1.291, 3.507, 36.856]], "species": ["Dy", "Dy", "P", "Dy", "P", "P", "P", "Dy", "Dy", "Dy", "In", "In", "P", "Dy", "In", "In", "In", "Dy", "P", "P", "P", "P", "Al", "Al", "Al", "Al", "P", "P", "P", "P", "In", "In", "In", "In", "P", "P", "P", "P", "Al", "Al", "Al", "Al", "P", "P", "P", "P", "In", "In", "In", "In", "P", "P", "P", "P", "Al", "Al", "Al", "Al", "P", "P", "P", "P", "In", "In", "In", "In", "P", "P", "P", "P", "Al", "Al", "Al", "Dy", "Dy", "Dy", "Dy", "P", "P", "P", "P", "Dy", "Dy", "Dy", "Dy", "Dy", "P", "Dy", "Dy", "Dy", "Dy", "Dy", "Dy", "Dy", "Dy", "Dy"], "cartesian_positions_angstrom": [[2.447, 4.819, -16.028], [-3.873, 3.681, -15.232], [-5.295, 7.888, -15.023], [-3.23, 9.901, -15.043], [-2.034, 6.168, -14.508], [-1.448, 2.893, -14.098], [2.872, 3.34, -13.676], [0.866, 1.345, -13.583], [0.443, 4.89, -13.004], [-4.219, 6.746, -12.811], [-1.582, 8.118, -12.32], [-2.643, 3.748, -11.801], [-6.047, 8.298, -11.369], [-4.06, 10.336, -11.289], [0.712, 2.761, -10.656], [-2.02, 6.125, -10.103], [1.875, 5.473, -9.989], [-5.945, 8.024, -8.764], [-3.957, 10.038, -8.392], [-3.981, 6.114, -8.39], [-0.076, 6.01, -8.384], [-0.103, 1.908, -8.304], [-3.939, 4.071, -7.126], [-0.119, 4.003, -7.067], [-3.686, 8.04, -6.959], [-4.211, 11.923, -6.904], [-1.81, 8.039, -5.647], [-5.984, 8.028, -5.763], [1.853, 4.003, -5.68], [-2.036, 4.004, -5.702], [-2.006, 6.018, -4.14], [-2.006, 10.03, -4.14], [2.006, 2.006, -4.14], [2.006, 6.018, -4.14], [0.0, 6.018, -2.588], [-4.012, 6.018, -2.588], [-4.012, 10.03, -2.588], [0.0, 2.006, -2.588], [0.0, 8.024, -1.294], [-4.012, 8.024, -1.294], [0.0, 0.0, -1.294], [0.0, 4.012, -1.294], [-2.006, 8.024, 0.0], [-6.018, 8.024, 0.0], [2.006, 4.012, 0.0], [-2.006, 4.012, 0.0], [-2.006, 6.018, 1.552], [-2.006, 10.03, 1.552], [2.006, 2.006, 1.552], [2.006, 6.018, 1.552], [0.0, 6.018, 3.104], [-4.012, 6.018, 3.104], [-4.012, 10.03, 3.104], [0.0, 2.006, 3.104], [0.0, 8.024, 4.398], [-4.012, 8.024, 4.398], [0.0, 0.0, 4.398], [0.0, 4.012, 4.398], [-1.992, 7.948, 5.706], [-6.019, 8.021, 5.673], [2.0, 4.08, 5.712], [-2.018, 3.973, 5.739], [1.866, 2.036, 7.153], [-2.022, 9.992, 7.147], [-1.867, 5.957, 7.302], [1.912, 6.027, 7.387], [-4.072, 9.985, 8.716], [-4.015, 6.066, 8.781], [-0.006, 2.186, 8.829], [-0.023, 5.907, 9.127], [-7.735, 8.069, 9.647], [-0.647, 8.057, 9.822], [-4.646, 8.049, 9.944], [-2.369, 6.018, 11.213], [1.394, 2.183, 11.287], [-2.408, 10.01, 11.385], [1.203, 5.861, 12.044], [3.477, 4.054, 11.954], [-0.306, 8.224, 12.197], [-4.3, 8.036, 12.314], [-0.682, 3.758, 12.428], [-4.588, 10.246, 14.083], [-2.077, 7.881, 14.226], [-0.212, 1.692, 14.506], [-2.351, 4.519, 14.544], [-5.391, 7.039, 14.865], [1.006, 5.929, 15.119], [-0.855, 6.493, 17.163], [-3.521, 9.11, 17.075], [1.73, 3.729, 16.77], [-4.224, 5.871, 18.027], [-6.957, 8.442, 17.848], [-1.562, 2.905, 17.758], [-2.081, 7.842, 20.339], [-4.797, 10.338, 20.08], [0.484, 4.895, 19.798]]}, "structure_relaxed_in_r2scan": {"lattice_angstrom": [[4.012, 4.012, 0.0], [-8.024, 8.024, 0.0], [-1.332, 3.511, 36.659]], "species": ["Dy", "Dy", "P", "Dy", "P", "P", "P", "Dy", "Dy", "Dy", "In", "In", "P", "Dy", "In", "In", "In", "Dy", "P", "P", "P", "P", "Al", "Al", "Al", "Al", "P", "P", "P", "P", "In", "In", "In", "In", "P", "P", "P", "P", "Al", "Al", "Al", "Al", "P", "P", "P", "P", "In", "In", "In", "In", "P", "P", "P", "P", "Al", "Al", "Al", "Al", "P", "P", "P", "P", "In", "In", "In", "In", "P", "P", "P", "P", "Al", "Al", "Al", "Dy", "Dy", "Dy", "Dy", "P", "P", "P", "P", "Dy", "Dy", "Dy", "Dy", "Dy", "P", "Dy", "Dy", "Dy", "Dy", "Dy", "Dy", "Dy", "Dy", "Dy"], "cartesian_positions_angstrom": [[2.472, 4.875, -16.02], [-3.86, 3.617, -15.304], [-5.246, 7.918, -14.966], [-3.202, 9.96, -15.154], [-1.987, 6.183, -14.439], [-1.402, 2.934, -14.062], [2.873, 3.334, -13.667], [0.86, 1.34, -13.56], [0.545, 4.886, -12.993], [-4.2, 6.754, -12.811], [-1.526, 8.089, -12.351], [-2.623, 3.751, -11.768], [-6.047, 8.238, -11.362], [-4.046, 10.286, -11.314], [0.732, 2.77, -10.65], [-2.064, 6.144, -10.1], [1.872, 5.5, -9.984], [-5.952, 8.014, -8.75], [-3.976, 10.029, -8.416], [-4.003, 6.102, -8.344], [-0.099, 6.0, -8.375], [-0.102, 1.914, -8.288], [-3.948, 4.048, -7.12], [-0.119, 4.003, -7.066], [-3.7, 8.023, -6.94], [-4.244, 11.927, -6.928], [-1.82, 8.039, -5.632], [-6.0, 8.025, -5.757], [1.849, 4.006, -5.664], [-2.038, 4.003, -5.69], [-2.006, 6.018, -4.14], [-2.006, 10.03, -4.14], [2.006, 2.006, -4.14], [2.006, 6.018, -4.14], [0.0, 6.018, -2.588], [-4.012, 6.018, -2.588], [-4.012, 10.03, -2.588], [0.0, 2.006, -2.588], [0.0, 8.024, -1.294], [-4.012, 8.024, -1.294], [0.0, 0.0, -1.294], [0.0, 4.012, -1.294], [-2.006, 8.024, 0.0], [-6.018, 8.024, 0.0], [2.006, 4.012, 0.0], [-2.006, 4.012, 0.0], [-2.006, 6.018, 1.552], [-2.006, 10.03, 1.552], [2.006, 2.006, 1.552], [2.006, 6.018, 1.552], [0.0, 6.018, 3.104], [-4.012, 6.018, 3.104], [-4.012, 10.03, 3.104], [0.0, 2.006, 3.104], [0.0, 8.024, 4.398], [-4.012, 8.024, 4.398], [0.0, 0.0, 4.398], [0.0, 4.012, 4.398], [-1.998, 7.935, 5.7], [-6.016, 8.027, 5.684], [2.004, 4.102, 5.701], [-2.017, 3.969, 5.726], [1.889, 2.067, 7.161], [-2.004, 9.976, 7.155], [-1.897, 5.938, 7.321], [1.927, 6.042, 7.414], [-4.05, 9.99, 8.708], [-4.047, 6.036, 8.825], [0.029, 2.19, 8.833], [-0.032, 5.895, 9.068], [-7.716, 8.079, 9.653], [-0.728, 7.995, 9.771], [-4.692, 8.064, 9.927], [-2.447, 6.026, 11.313], [1.37, 2.21, 11.361], [-2.4, 9.982, 11.342], [1.182, 5.858, 12.2], [3.446, 4.048, 11.91], [-0.373, 8.171, 12.126], [-4.256, 8.073, 12.271], [-0.728, 3.784, 12.373], [-4.545, 10.277, 14.15], [-2.045, 7.957, 14.243], [-0.205, 1.727, 14.51], [-2.277, 4.572, 14.604], [-5.329, 7.088, 14.741], [0.981, 5.948, 15.043], [-0.798, 6.53, 17.157], [-3.458, 9.096, 17.079], [1.668, 3.745, 16.703], [-4.185, 5.926, 17.872], [-6.93, 8.445, 17.699], [-1.547, 2.884, 17.68], [-2.1, 7.849, 20.227], [-4.818, 10.321, 19.965], [0.441, 4.903, 19.693]]}}, {"contact_face": "(10-10)", "contact_strains_percent": [1.5, -6.3], "area_angstrom2": 96.6, "formula": "Al24Dy42In23P55", "electron_barrier_eV": 0.62, "hole_barrier_eV": 1.61, "interface_energy_J_per_m2": -2.87, "rough_electron_barriers_at_the_semiconductors_upper_and_lower_faces_from_the_field_in_its_middle_eV": [0.49, 0.76], "depth_of_the_deepest_atom_whose_bonding_differs_from_the_bulks_angstrom": 4.4, "k_mesh": [6, 2, 1], "largest_force_eV_per_angstrom": 0.065, "relaxation_settled": true, "thickest_mixed_layer_angstrom": 5.7, "contact_atoms": 42, "contact_atoms_over_3.6_angstrom_from_the_semiconductors": 8, "structure_from_the_learned_potential": {"lattice_angstrom": [[4.012, 4.012, 0.0], [-12.035, 12.035, 0.0], [-1.226, -1.931, 36.784]], "species": ["Dy", "Dy", "Dy", "Dy", "P", "P", "Dy", "Dy", "P", "Dy", "Dy", "In", "In", "P", "Dy", "Dy", "P", "P", "Dy", "In", "Dy", "Dy", "In", "Dy", "Dy", "Dy", "In", "P", "P", "P", "P", "P", "P", "Al", "Al", "Al", "Al", "Al", "Al", "P", "P", "P", "P", "P", "P", "In", "In", "In", "In", "In", "In", "P", "P", "P", "P", "P", "P", "Al", "Al", "Al", "Al", "Al", "Al", "P", "P", "P", "P", "P", "P", "In", "In", "In", "In", "In", "In", "P", "P", "P", "P", "P", "P", "Al", "Al", "Al", "Al", "Al", "Al", "P", "P", "P", "P", "P", "P", "In", "In", "In", "In", "In", "In", "P", "P", "P", "P", "P", "P", "Al", "Al", "Al", "Al", "Al", "Dy", "Al", "Dy", "Dy", "Dy", "Dy", "P", "P", "P", "Dy", "P", "Dy", "P", "P", "P", "Dy", "Dy", "Dy", "Dy", "Dy", "Dy", "Dy", "Dy", "Dy", "Dy", "Dy", "Dy", "Dy", "Dy", "Dy", "Dy", "Dy", "Dy", "Dy"], "cartesian_positions_angstrom": [[0.454, 2.897, -15.985], [-8.208, 11.765, -15.768], [-2.412, 6.336, -15.447], [-5.098, 9.078, -15.417], [-3.079, 11.068, -15.249], [-9.892, 13.362, -14.293], [-7.865, 15.344, -14.16], [1.108, 6.565, -13.951], [-0.872, 4.531, -14.046], [-4.963, 12.592, -13.794], [-1.49, 9.498, -13.547], [-4.005, 7.939, -12.473], [-6.38, 9.91, -12.467], [2.719, 4.955, -12.435], [0.76, 2.876, -12.528], [-8.775, 11.97, -12.136], [-6.687, 13.911, -11.98], [-0.119, 7.803, -11.778], [-1.984, 5.621, -11.675], [-3.704, 10.65, -11.483], [-8.157, 15.623, -10.363], [-2.311, 2.442, -10.213], [0.41, 3.879, -9.795], [-5.913, 12.365, -9.73], [-1.832, 8.434, -9.62], [-5.858, 8.265, -9.626], [-10.005, 13.394, -9.526], [-3.958, 6.266, -8.617], [-7.91, 9.966, -8.543], [-3.959, 10.14, -8.528], [-0.275, 6.158, -8.331], [-0.326, 1.864, -8.23], [-7.86, 13.915, -8.204], [-3.934, 4.197, -7.074], [-7.965, 8.064, -7.012], [-8.024, 11.855, -7.01], [-3.955, 8.094, -7.015], [-8.022, 15.945, -6.905], [-0.079, 4.1, -6.953], [-5.984, 12.01, -5.721], [-10.001, 12.014, -5.683], [-1.944, 8.074, -5.745], [-5.964, 8.031, -5.719], [1.954, 3.998, -5.694], [-2.042, 4.026, -5.673], [-6.018, 10.03, -4.14], [-6.018, 14.041, -4.14], [-2.006, 6.018, -4.14], [-2.006, 10.03, -4.14], [-10.03, 14.041, -4.14], [2.006, 6.018, -4.14], [-4.012, 10.03, -2.588], [-8.024, 10.03, -2.588], [0.0, 6.018, -2.588], [-4.012, 6.018, -2.588], [-8.024, 14.041, -2.588], [0.0, 2.006, -2.588], [-4.012, 12.035, -1.294], [-8.024, 12.035, -1.294], [0.0, 8.024, -1.294], [-4.012, 8.024, -1.294], [0.0, 0.0, -1.294], [0.0, 4.012, -1.294], [-6.018, 12.035, 0.0], [-10.03, 12.035, 0.0], [-2.006, 8.024, 0.0], [-6.018, 8.024, 0.0], [2.006, 4.012, 0.0], [-2.006, 4.012, 0.0], [-6.018, 10.03, 1.552], [-6.018, 14.041, 1.552], [-2.006, 6.018, 1.552], [-2.006, 10.03, 1.552], [-10.03, 14.041, 1.552], [2.006, 6.018, 1.552], [-4.012, 10.03, 3.104], [-8.024, 10.03, 3.104], [0.0, 6.018, 3.104], [-4.012, 6.018, 3.104], [-8.024, 14.041, 3.104], [0.0, 2.006, 3.104], [-4.012, 12.035, 4.398], [-8.024, 12.035, 4.398], [0.0, 8.024, 4.398], [-4.012, 8.024, 4.398], [0.0, 0.0, 4.398], [0.0, 4.012, 4.398], [-6.019, 11.995, 5.627], [-10.055, 12.122, 5.66], [-1.981, 8.014, 5.722], [-5.986, 7.935, 5.712], [1.981, 4.08, 5.756], [-2.01, 3.962, 5.768], [-6.232, 14.055, 7.011], [-5.809, 10.004, 7.145], [1.729, 2.054, 7.269], [-5.902, 5.949, 7.339], [-1.906, 6.006, 7.286], [1.938, 6.024, 7.476], [-8.042, 10.006, 8.336], [-8.188, 13.967, 8.724], [-3.928, 10.049, 8.943], [-3.877, 6.113, 8.97], [-0.067, 2.016, 9.178], [-0.129, 5.92, 9.22], [-7.43, 8.263, 9.77], [-7.708, 11.811, 9.846], [-3.564, 3.996, 10.184], [-4.835, 8.159, 10.172], [3.437, 3.889, 10.121], [-5.91, 13.999, 10.341], [1.936, 5.895, 10.913], [-0.042, 3.894, 11.438], [-2.532, 6.539, 11.554], [-2.777, 10.24, 11.768], [-9.306, 13.343, 11.896], [-8.362, 8.579, 12.082], [-11.328, 11.402, 12.069], [-0.745, 8.581, 12.131], [-6.371, 10.641, 12.304], [-4.672, 8.223, 12.632], [0.883, 6.973, 13.535], [-1.504, 5.312, 13.746], [1.295, 2.781, 13.646], [-7.947, 12.14, 13.924], [-9.932, 10.131, 14.073], [-0.624, 0.687, 13.993], [-4.448, 5.919, 14.551], [-7.143, 8.137, 14.631], [-3.949, 9.135, 15.404], [-0.06, 3.938, 15.675], [-9.368, 13.575, 15.732], [-1.563, 6.836, 16.232], [-6.562, 11.186, 16.04], [-3.559, 4.645, 17.929], [-5.941, 6.971, 17.613], [-8.643, 9.21, 17.758], [-11.258, 11.502, 17.75], [-1.758, 1.793, 17.472], [-2.854, 7.775, 19.57], [-5.475, 10.186, 19.294], [-8.013, 12.424, 19.048], [1.5, 2.708, 18.811], [-0.544, 5.278, 19.292]]}, "structure_relaxed_in_r2scan": {"lattice_angstrom": [[4.012, 4.012, 0.0], [-12.035, 12.035, 0.0], [-1.199, -1.964, 36.692]], "species": ["Dy", "Dy", "Dy", "Dy", "P", "P", "Dy", "Dy", "P", "Dy", "Dy", "In", "In", "P", "Dy", "Dy", "P", "P", "Dy", "In", "Dy", "Dy", "In", "Dy", "Dy", "Dy", "In", "P", "P", "P", "P", "P", "P", "Al", "Al", "Al", "Al", "Al", "Al", "P", "P", "P", "P", "P", "P", "In", "In", "In", "In", "In", "In", "P", "P", "P", "P", "P", "P", "Al", "Al", "Al", "Al", "Al", "Al", "P", "P", "P", "P", "P", "P", "In", "In", "In", "In", "In", "In", "P", "P", "P", "P", "P", "P", "Al", "Al", "Al", "Al", "Al", "Al", "P", "P", "P", "P", "P", "P", "In", "In", "In", "In", "In", "In", "P", "P", "P", "P", "P", "P", "Al", "Al", "Al", "Al", "Al", "Dy", "Al", "Dy", "Dy", "Dy", "Dy", "P", "P", "P", "Dy", "P", "Dy", "P", "P", "P", "Dy", "Dy", "Dy", "Dy", "Dy", "Dy", "Dy", "Dy", "Dy", "Dy", "Dy", "Dy", "Dy", "Dy", "Dy", "Dy", "Dy", "Dy", "Dy"], "cartesian_positions_angstrom": [[0.415, 2.906, -15.991], [-8.234, 11.79, -15.853], [-2.41, 6.245, -15.602], [-5.164, 9.068, -15.387], [-3.113, 11.035, -15.287], [-9.922, 13.352, -14.291], [-7.907, 15.367, -14.204], [1.08, 6.504, -13.972], [-0.945, 4.51, -14.028], [-4.901, 12.576, -13.747], [-1.569, 9.501, -13.493], [-4.087, 7.912, -12.366], [-6.345, 9.931, -12.402], [2.681, 4.93, -12.445], [0.707, 2.871, -12.558], [-8.771, 11.977, -12.181], [-6.706, 13.923, -12.046], [-0.129, 7.748, -11.783], [-2.032, 5.59, -11.668], [-3.704, 10.604, -11.346], [-8.198, 15.592, -10.425], [-2.328, 2.338, -10.224], [0.536, 3.702, -9.766], [-5.879, 12.472, -9.756], [-1.768, 8.42, -9.574], [-5.867, 8.256, -9.545], [-9.944, 13.188, -9.466], [-3.964, 6.275, -8.535], [-7.893, 9.932, -8.461], [-3.952, 10.112, -8.487], [-0.279, 6.272, -8.309], [-0.33, 1.837, -8.211], [-7.834, 13.888, -8.185], [-3.925, 4.243, -7.028], [-7.968, 8.03, -6.981], [-8.023, 11.844, -6.991], [-3.96, 8.099, -6.967], [-8.01, 15.931, -6.92], [-0.034, 4.198, -7.013], [-5.99, 12.006, -5.706], [-10.001, 12.008, -5.677], [-1.948, 8.078, -5.708], [-5.974, 8.024, -5.688], [1.97, 4.0, -5.704], [-1.995, 4.037, -5.686], [-6.018, 10.03, -4.14], [-6.018, 14.041, -4.14], [-2.006, 6.018, -4.14], [-2.006, 10.03, -4.14], [-10.03, 14.041, -4.14], [2.006, 6.018, -4.14], [-4.012, 10.03, -2.588], [-8.024, 10.03, -2.588], [0.0, 6.018, -2.588], [-4.012, 6.018, -2.588], [-8.024, 14.041, -2.588], [0.0, 2.006, -2.588], [-4.012, 12.035, -1.294], [-8.024, 12.035, -1.294], [0.0, 8.024, -1.294], [-4.012, 8.024, -1.294], [0.0, 0.0, -1.294], [0.0, 4.012, -1.294], [-6.018, 12.035, 0.0], [-10.03, 12.035, 0.0], [-2.006, 8.024, 0.0], [-6.018, 8.024, 0.0], [2.006, 4.012, 0.0], [-2.006, 4.012, 0.0], [-6.018, 10.03, 1.552], [-6.018, 14.041, 1.552], [-2.006, 6.018, 1.552], [-2.006, 10.03, 1.552], [-10.03, 14.041, 1.552], [2.006, 6.018, 1.552], [-4.012, 10.03, 3.104], [-8.024, 10.03, 3.104], [0.0, 6.018, 3.104], [-4.012, 6.018, 3.104], [-8.024, 14.041, 3.104], [0.0, 2.006, 3.104], [-4.012, 12.035, 4.398], [-8.024, 12.035, 4.398], [0.0, 8.024, 4.398], [-4.012, 8.024, 4.398], [0.0, 0.0, 4.398], [0.0, 4.012, 4.398], [-6.018, 12.005, 5.631], [-10.049, 12.132, 5.648], [-1.986, 8.001, 5.711], [-5.99, 7.928, 5.727], [1.993, 4.064, 5.742], [-2.011, 3.986, 5.762], [-6.234, 14.074, 7.018], [-5.823, 10.01, 7.151], [1.729, 2.049, 7.287], [-5.912, 5.908, 7.363], [-1.877, 6.024, 7.325], [1.946, 6.023, 7.442], [-8.053, 10.015, 8.349], [-8.17, 14.004, 8.75], [-3.966, 10.01, 8.951], [-3.887, 6.104, 8.961], [-0.08, 2.058, 9.125], [-0.047, 5.922, 9.199], [-7.575, 8.214, 9.768], [-7.642, 11.862, 9.785], [-3.546, 3.974, 10.194], [-4.904, 8.108, 10.109], [3.473, 3.983, 10.132], [-5.901, 14.101, 10.371], [1.94, 5.895, 11.125], [-0.06, 3.916, 11.434], [-2.555, 6.529, 11.567], [-2.791, 10.274, 11.786], [-9.288, 13.428, 11.879], [-8.369, 8.627, 12.097], [-11.293, 11.502, 12.064], [-0.807, 8.556, 12.071], [-6.384, 10.684, 12.228], [-4.665, 8.257, 12.552], [0.81, 7.04, 13.604], [-1.539, 5.312, 13.727], [1.316, 2.837, 13.626], [-7.929, 12.19, 13.861], [-9.93, 10.19, 14.102], [-0.643, 0.763, 13.966], [-4.527, 5.913, 14.483], [-7.109, 8.164, 14.589], [-3.941, 9.158, 15.411], [-0.134, 3.93, 15.658], [-9.376, 13.612, 15.687], [-1.663, 6.823, 16.242], [-6.62, 11.214, 16.032], [-3.508, 4.555, 17.722], [-5.864, 6.932, 17.515], [-8.626, 9.17, 17.676], [-11.22, 11.493, 17.615], [-1.777, 1.731, 17.456], [-2.82, 7.746, 19.462], [-5.518, 10.169, 19.211], [-8.014, 12.448, 18.962], [1.474, 2.653, 18.736], [-0.561, 5.176, 19.222]]}}], "notes_on_the_results": {"notes": ["in cells 1, 2 and 3 the two interfaces together are rich in the semiconductor's anions, as the search could choose among a face's endings and add atoms; a real contact with fewer to draw on could have another barrier", "in all of its cells the two crystals have mixed, so the interface isn't abrupt: the barrier there is that of the mixed layer found, and not of the contact's own crystal and face, and the interface energy includes the heat of that reaction, as far as this thin cell and short search let it go", "the search could add or remove atoms at the chemical potentials given, as if from a reservoir, and the interface energy includes what that gained; had the two crystals been their only source, with pure elements left over or the alloy's proportions shifted, the same cells would give −2.65 J/m², or less if those elements reacted in turn", "in cell 1 the thin contact has sheared, changed its structure or lost its order, as most atoms in its middle have left its crystal's sites, and the interface energy includes what that gained", "along (001) this ordered alloy is a stack of pure planes, and the search tried only three of each face's four endings, so which parent compound's layer meets the contact, and a surplus of up to a plane, may come from that limit or from only a slight preference"]}, "run_times": ["structure search with the learned potential PET-MAD, 3 runs (96 to 146 atoms): 403 to 554 s each on 16 vCPUs (AMD EPYC).", "r²SCAN relaxation in our DFT code, 3 runs (96 to 146 atoms): 89 to 393 s each on 16 vCPUs (AMD EPYC, Intel Xeon).", "r²SCAN single point in our DFT code (146 atoms): 1,705 s on 16 vCPUs (Intel Xeon).", "r²SCAN single point in our DFT code, 2 runs (96 to 144 atoms): 63 to 205 s each on 16 vCPUs (AMD EPYC, Intel Xeon)."]}